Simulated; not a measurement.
{"formula": "Zr3V3C", "space_group": "Fd-3m", "property": "Bader charges", "method": {"name": "r²SCAN, with Bader's analysis of the density", "program": "our DFT code", "known_error": "In our tests on over 100 crystals, our DFT code's and VASP's mean charges of an element differed by 0.01 e in the median, and by about 0.3 e at most, in perchlorates, where our DFT code's match a calculation with all the electrons."}, "notes": ["A Bader charge is not an oxidation state: in a salt it's usually smaller, and in an alloy it also counts how the atoms share the space.", "Our own script averages the atoms' charges, and gives any maximum of the density on a bond between two like atoms of a non-metal or metalloid to those atoms.", "Electrons between the atoms, as in an electride, count as an atom's unless the density has a maximum there.", "The remaining notes are on the crystal's structure and ground state.", "r²SCAN can give a metal moments that are too large, or that the real one lacks, and can choose the wrong order.", "r²SCAN's large moments on V made several metals' volumes over 5% too large in our tests."], "caution": "The crystal's structure or ground state is in some doubt; see the notes after the results.", "values": {"mean_charges_e": {"Zr": 1.23, "V": -0.48, "C": -2.24}, "mean_basin_volumes_Å3": {"Zr": 16.1, "V": 17.7, "C": 15.0}}, "structure": {"origin_choice": 2, "cell": {"a": 12.298}, "sites": [["Zr", "48f", 0.4362, 0.125, 0.125], ["V", "16c", 0, 0, 0], ["V", "32e", 0.2006, 0.2006, 0.2006], ["C", "16d", 0.5, 0.5, 0.5]], "relaxed_in": "r²SCAN", "starting_structure": "a calculated one from the Materials Project"}, "ground_state": {"method": "r²SCAN", "program": "our DFT code", "energy_above_hull_meV_per_atom": 88, "magnetic_order": "antiferromagnetic", "kind_of_order_is_decided_in_this_method": false}, "notes_on_the_results": {"notes": ["The remaining notes are on the crystal's structure and ground state.", "The magnetic order is undecided, since a last start reached a state below the one that is given, and no other orders were tried there.", "Relaxed from the opposed order's structure and larger moments, the crystal reaches a state with opposed spins that lies 4.6 meV per magnetic atom below the state that is given. So it would distort, and the values are the undistorted crystal's.", "In its magnetic order, a distortion strains the crystal by up to 0.4% and shifts atoms by up to 0.03 Å, which is averaged out in the structure that is given."]}, "run_times": {"this_property": ["Our DFT code, r²SCAN single point with Bader charges (56 atoms, 108 k-points, spin-polarised): 12 min on 16 vCPUs (AMD EPYC)."]}}